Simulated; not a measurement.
{"formula": "Ca6Al7O16", "space_group": "I-43d", "property": "surface energy and work function", "of": {"face": "(2 1 1)", "terminations": ["O, with CaO at 0.15 Å, O at 0.28 Å and Ca at 0.68 Å beneath it as cut", "O, with O at 0.22 Å and Ca at 0.62 Å beneath it as cut"]}, "method": {"name": "r²SCAN on a slab", "program": "dft", "known_error": "In our r²SCAN tests, work functions were 0.2 eV too low on average and up to 0.7 (37 faces of 16 crystals), and five elements' mean surface energies within 21% of measurement; compounds' are untested."}, "notes": ["The surface stress is rough: in our test on one face of a metal, it went from 0.8 to 1.9 N/m with the mesh and the thickness.", "The cut breaks 10.2 Ca–O (2.37 to 2.49 Å) and 3.4 Al–O (1.74 to 1.78 Å) bonds per nm², for the two new faces together.", "The slab's two sides differ, so its energy and stress are their means, and any pair of numbers is in the order of the terminations.", "The slab is bare and stoichiometric. A learned potential (PET-OMat) chose its cut and starting positions, from which r²SCAN relaxed it, with its middle held. A reconstruction may have been missed, and no other thickness was tried."], "caution": "Some of these results are doubtful; see the notes after them.", "structure": {"cell": {"a": 11.996}, "sites": [["Ca", "24d", 0.1119, 0, 0.25], ["Al", "12a", 0.375, 0, 0.25], ["Al", "16c", 0.233, 0.233, 0.233], ["O", "16c", 0.0661, 0.0661, 0.0661], ["O", "48e", 0.0353, 0.0558, 0.65]], "relaxed_in": "r²SCAN", "starting_structure": "a calculated one from the Materials Project", "slab": {"atoms": 174, "thickness_A": 14.7, "surface_cell": {"a": 10.39, "b": 16.96, "gamma": 90.0}}}, "values": {"mean_surface_energy_J_per_m2": 1.18, "work_function_eV": [3.18, 3.29], "mean_tensile_surface_stress_averaged_over_directions_N_per_m": 0.4, "outer_atoms_move_out_from_slab_middle_A": [{"O": -0.08}, {"O": -0.45}]}, "measured": ["Measured on Ca24Al28O64 (C12A7 electride, I-43d): work function 2.4 eV.", "Measured on Ca12Al14O32 (I-43d): work function 2.4 eV (electride C12A7:e-)."], "ground_state": {"method": "r²SCAN", "program": "dft", "energy_above_hull_meV_per_atom": 0, "magnetic_order": "none"}, "notes_on_the_results": {"notes": ["Relaxing forms new Al–O bonds of 1.78 Å in place of severed ones.", "It moves O atoms by up to 2.1 Å, so the values are of a face that has rearranged, and may no longer end as it was cut.", "The remaining notes are on the crystal's structure and ground state.", "The ground state's Fermi level lies about 0.9 eV above a gap of about 4.0 eV, with 2 electrons between them for every 58 atoms."]}, "run_times": {"this_property": ["The learned potential PET-OMat, first guess at the structure, which DFT may not use (58 atoms): 12 s on 4 vCPUs (AMD EPYC).", "The learned potential PET-OMat, screening and relaxations of candidate slabs, 6 runs: from 10 s (at most 112 atoms) to 10 min (at most 200 atoms, 5 faces) on 16 vCPUs, summing to 19 min.", "r²SCAN relaxation in a fixed cell, 4 runs (cell with vacuum): from 3.0 min (116 atoms, 16 k-points, 6 steps) to 9.9 min (174 atoms, 12 k-points, 8 steps) on 16 vCPUs (AMD EPYC), summing to 24 min.", "r²SCAN single point, 7 runs: from 2.8 min (58 atoms, 288 k-points) to 11 min (174 atoms, 24 k-points, cell with vacuum) on 16 vCPUs (AMD EPYC), summing to 38 min.", "Together these used 22 vCPU-hours.", "These runs were for 4 cuts of its faces together."]}}